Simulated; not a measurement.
{"formula": "Pb5S2I6", "space_group": "C2/m", "property": "the gap and the moments in HISS, a hybrid with two range separations", "method": {"name": "a middle-range hybrid, starting from the crystal as relaxed in r²SCAN+rVV10", "program": "dft", "run_in": "HISS", "in_general": "HISS has exact exchange only at middle range (Lucero et al., 2012). Spin–orbit coupling and zero-point motion are left out. Allowing for those, in our tests it usually beat HSE06 in main-group semiconductors above 1.5 eV (tetrahedral ones mostly within 0.3), copper and silver halides, and wide-gap ionic crystals, though there it stays too narrow. Narrower gaps were too wide, and transition-metal oxides' by up to 3 eV. The DFT code gives the levels and the moments, and our own scripts find the band edges among them.", "caveats": ["Spin–orbit coupling, which is left out, may narrow this gap. In our tests on 186 insulators with lead, pooled over methods from PBE and r²SCAN to hybrids and G₀W₀, it took 0.3 eV off the gap in the median, and up to 1.4.", "The authors of HISS fitted its three parameters partly to the band gaps of a small set of solids, and this crystal may have been among them."]}, "notes": ["The DFT code calculated the crystal as relaxed in r²SCAN+rVV10, with no atom moved, in HISS, which has exact exchange only at middle range, on PBE: at most 36%, where two electrons are 0.8 Å apart, and none where they meet or are far apart."], "values": {"band_gap_by_HISS_in_eV": 2.68, "excess_of_the_least_direct_gap_over_the_band_gap_by_HISS_in_eV": 0}, "structure": {"cell": {"a": 14.4, "b": 4.451, "c": 14.642, "beta": 98.04}, "sites": [["Pb", "2a", 0, 0, 0], ["Pb", "4i", 0.127, 0, 0.4637], ["Pb", "4i", 0.216, 0, 0.7606], ["S", "4i", 0.281, 0, 0.5951], ["I", "4i", 0.1193, 0, 0.2036], ["I", "4i", 0.3633, 0, 0.0645], ["I", "4i", 0.4268, 0, 0.3557]], "relaxed_in": "r²SCAN+rVV10", "starting_structure": "a measured one from the Crystallography Open Database"}, "notes_on_the_results": {"notes": ["Band gap (HISS): 2.68 eV, direct, at the zone-boundary point k = (1, 0, 0). Spin–orbit coupling, which is left out, may narrow this gap. In our tests on 186 insulators with lead, pooled over methods from PBE and r²SCAN to hybrids and G₀W₀, it took 0.3 eV off the gap in the median, and up to 1.4. r²SCAN+rVV10's own gap is 2.09 eV, and direct. Here k is in the reciprocal axes of the conventional cell."]}, "run_times": {"this_calculation": ["HISS single point with band energies (13 atoms, 24 k-points, bands at 5 k-points): 2.8 min on 16 vCPUs (AMD EPYC)."]}}